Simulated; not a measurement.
{"formula": "Ba2CaGa2As4", "space_group": "C2/m", "property": "band gap under pressure", "method": {"name": "r²SCAN+rVV10, from cells of slightly less and more volume with the shape and atoms relaxed, at 0 K", "program": "dft", "known_error": "In our tests of r²SCAN on nine mostly stiff crystals without moments, the gap's dE/d ln V was on average 1.0 eV from the measured one and its dE/dP 7 meV per GPa, though a soft crystal's error per GPa can be many times that."}, "caution": "Some of these results are doubtful; see the notes after them.", "values": {"gap_slope_with_pressure_meV_per_GPa": -1.5, "gap_slope_with_log_volume_eV": 0.07, "least_direct_gap_slope_with_log_volume_eV": -0.55, "hydrostatic_bulk_modulus_GPa": 46.0}, "structure": {"cell": {"a": 15.885, "b": 4.15, "c": 7.72, "beta": 109.42}, "sites": [["Ba", "4i", 0.1259, 0, 0.5521], ["Ca", "2a", 0, 0, 0], ["Ga", "4i", 0.3338, 0, 0.023], ["As", "4i", 0.2106, 0, 0.1816], ["As", "4i", 0.4784, 0, 0.255]], "relaxed_in": "r²SCAN+rVV10", "starting_structure": "a calculated one from the Alexandria database"}, "ground_state": {"method": "r²SCAN+rVV10", "program": "dft", "energy_above_hull_meV_per_atom": 6, "band_gap_eV": 0.21, "magnetic_order": "none"}, "notes_on_the_results": {"notes": ["With 1% less and more volume (steps of 0.01 in ln V), and the shape and atoms relaxed, the pressure changes by +0.47 and −0.45 GPa, which is a bulk modulus of 46.0 GPa. Each 1% of volume changes a by 0.42%, b by 0.28% and c by 0.34%, and the angles too.", "The r²SCAN+rVV10 gap changes by −1 meV when squeezed and by +1 meV when stretched, so dE/d ln V is 0.07 eV and dE/dP is −1.5 meV per GPa.", "The least direct gap changes by +7 meV when squeezed and by −4 meV when stretched, so its dE/d ln V is −0.55 eV and its dE/dP is 11.9 meV per GPa.", "A slope of under 1 eV in the volume is within the method's error, so even its sign is unsure.", "The remaining notes are on the crystal's structure and ground state.", "In r²SCAN+rVV10, a gap as narrow as this crystal's is often half the real one, or less."]}, "run_times": {"this_property": ["r²SCAN+rVV10 relaxation in a fixed cell, 7 runs (9 atoms, 160 k-points): from 11 s (1 step) to 43 s (4 steps) on 16 vCPUs (Intel Xeon), summing to 2.9 min.", "r²SCAN+rVV10 single point with band energies, 3 runs (9 atoms, 96 k-points, bands at 179 k-points): 14 to 16 s each on 16 vCPUs (Intel Xeon), summing to 44 s.", "Together these used 59 vCPU-minutes."]}}